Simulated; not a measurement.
{"formula": "ZnGaAsS", "space_group": "R3m", "property": "point defect", "of": {"defect": "S on As's site"}, "method": {"name": "HSE06 supercell at one k-point, with the atoms held where r²SCAN left them after a search in PBEsol, and corrected for its size", "program": "VASP 6.6.1, with our DFT code for the band gap and the permittivities, and pydefect 0.10.1 for the correction"}, "notes": ["Charges from +1 to −1 were calculated, in a supercell of 48 atoms whose images lie 10.4 Å apart. There, at one mean-value k-point, away from Γ, VASP relaxed twelve defect structures with PBEsol, and then, with r²SCAN, the best at each charge that the defect held. A relaxation stops, often at its first step in the second functional, once it is predicted to gain under 4 meV more in the first or 8 meV in the second, and that gain is counted. One that runs out of steps may have up to 50 meV left. The size correction (after Kumagai and Oba) uses a static permittivity of 10.7 to 11.1 by axis.", "Only the nearest neighbours are listed, so longer bonds may be left out.", "A shallow level's depth isn't the hybrid's own, since the model takes its mass and permittivity from the study in r²SCAN.", "The remaining notes are on the crystal's structure and ground state.", "The gap in r²SCAN is typically 20 to 30% too narrow, by our tests."], "structure": {"cell": {"a": 3.922, "c": 19.163}, "sites": [["Zn", "3a", 0, 0, 0], ["Ga", "3a", 0, 0, 0.4974], ["As", "3a", 0, 0, 0.8732], ["S", "3a", 0, 0, 0.3748]], "relaxed_in": "r²SCAN", "starting_structure": "a calculated one, made by putting other elements into a structure from the Materials Project or the Crystallography Open Database and relaxing it with the learned potential PET-OMat"}, "values": {"host_band_gap_eV": 1.92, "stable_charges": [1, 0], "transition_levels": [{"charges": "+1/0", "above_valence_band_eV": 1.9, "below_conduction_band_eV": 0.02, "kind": "shallow donor"}]}, "ground_state": {"method": "r²SCAN", "program": "our DFT code", "energy_above_hull_meV_per_atom": 40, "magnetic_order": "none"}, "notes_on_the_results": {"notes": ["VASP then ran HSE06 on three of the defect's structures and on the perfect cell, with the atoms held. Those are the states that were stable in r²SCAN or might become so, and the hybrid hasn't tested any other charge. The valence-band top is the perfect cell's highest level, moved by r²SCAN's step from its k-point to the true top, and the gap of 1.9 eV is HSE06's by our DFT code.", "As the Fermi level rises through the gap, the defect's charge goes from +1 to 0. (+1/0) is shallow: no deeper state of its electron was found, and a hydrogen-like model with a calculated band mass of 0.15 free-electron masses binds it by roughly 0.016 eV. No negative state was found to be stable in the gap (though the crossing (+1/−1) lies only 0.25 eV inside the conduction band).", "Counting from the valence-band top, the study from r²SCAN's energies, in the same gap, has (+1/0) shallow, about 0.016 eV from the conduction-band bottom by a hydrogen-like model.", "At a charge of +1, it has 3 Ga at 2.42 Å and 1 Zn at 2.47 Å, where As had 3 Ga at 2.41 Å and 1 Zn at 2.43 Å."], "on_the_method": {"known_error": "This sort of defect wasn't checked systematically, but donors' levels deeper than 0.1 eV were 0.3 eV from measured ones on average, and anion vacancies' 0.5 eV."}}, "run_times": {"this_property": ["Our DFT code, r²SCAN single point (4 atoms, 108 k-points): 7 s on 4 vCPUs (Intel Xeon).", "Our DFT code, HSE06 single point with band energies (4 atoms, 196 k-points, bands at 1 k-point): 32 s on 16 vCPUs (AMD EPYC).", "Our DFT code, r²SCAN single point with band energies (4 atoms, 256 k-points, bands at 4 k-points): 6 s on 4 vCPUs (AMD EPYC).", "Our DFT code, r²SCAN DFPT Γ-point phonons, permittivity and Born charges with their ground state (4 atoms, 256 k-points, 864-point k-mesh for the density and further k-points of its own for the field's response): 91 s on 4 vCPUs (AMD EPYC).", "pydefect, finite-size charge corrections, 18 runs: 2 to 3 s each on 4 vCPUs (AMD EPYC), summing to 43 s.", "Its runs, timed or not, include those on the perfect crystal, and the semilocal search for the defect's structures."]}}